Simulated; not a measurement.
{"formula": "YPd2Pt3", "space_group": "P6/mmm", "property": "electric field gradients and quadrupole couplings", "method": {"name": "r²SCAN", "program": "our DFT code", "known_error": "These runs use's own PAW data, which differ from the ground state's."}, "notes": ["The gradients are for atoms at rest. Vzz is the tensor's principal value of largest size. A coupling is the size of eQVzz/h, for the isotope's tabulated quadrupole moment Q (Stone, IAEA, INDC(NDS)-0833, 2021).", "Spin–orbit coupling is left out, which can move the gradients at and beside Pt. In our tests it moved some heavy elements' by next to nothing, and Bi's in Bi₂Se₃ by over half.", "We haven't compared a gradient at Pt with measurement, so the known error doesn't cover it."], "caution": "Some of these results are doubtful; see the notes after them.", "structure": {"cell": {"a": 5.279, "c": 4.447}, "sites": [["Y", "1a", 0, 0, 0], ["Pd", "2c", "1/3", "2/3", 0], ["Pt", "3g", 0.5, 0, 0.5]], "relaxed_in": "r²SCAN", "starting_structure": "a calculated one from the Alexandria database"}, "values": {"sites": {"Y": {"Vzz_1e21_V_per_m2": 7.78, "asymmetry": 0.0}, "Pd": {"Vzz_1e21_V_per_m2": -5.17, "asymmetry": 0.0, "isotope": "105Pd", "quadrupole_coupling_size_MHz": 82.4, "highest_NQR_line_MHz": 24.7}, "Pt": {"Vzz_1e21_V_per_m2": -16.5, "asymmetry": 0.94, "Vzz_axis": "at right angles to c"}}}, "ground_state": {"method": "r²SCAN", "program": "our DFT code", "energy_above_hull_meV_per_atom": 37, "magnetic_order": "none"}, "notes_on_the_results": {"notes": ["By Löwdin's projections in our DFT code, Pt's d orbitals hold 8.99 electrons, and dxy + dx²−y² − (dxz + dyz)/2 − dz² is +0.19, with z along the axis of Vzz. These counts move charge from anions to cations, so they compare only between sites with like neighbours, and to about 0.03 electron. A positive imbalance makes Vzz more positive, but uneven p orbitals, which aren't counted, often outweigh it.", "The gradient at Pd and Pt is what is left of large parts that cancel. In our repeats of gradients over 0.3 × 10²¹ V/m² that passed our other checks, our DFT code's and VASP's sizes differed by over a quarter at 3 of 36 sites of Pd.", "At Y and Pd, a coarser mesh of k-points may change the gradient by up to a quarter, or by 0.04 × 10²¹ V/m² where it is small.", "Where the asymmetry is near 1, Vzz's sign and axis say little."]}, "run_times": {"this_property": ["Our DFT code, r²SCAN single point with electric field gradients (6 atoms, 4,608 k-points): 71 s on 4 vCPUs (Intel Xeon).", "Our DFT code, r²SCAN single point with electric field gradients on a coarser k-mesh as a check (6 atoms, 2,016 k-points): 67 s on 4 vCPUs (Intel Xeon).", "Our DFT code, r²SCAN single point (6 atoms, 1,100 k-points): 17 s on 4 vCPUs (AMD EPYC).", "Together these used 10 vCPU-minutes."]}}